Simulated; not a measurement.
{"formula": "Ca2InBiAs", "space_group": "P2_1/m", "property": "Bader charges", "method": {"name": "r²SCAN+rVV10, with Bader's analysis of the density", "program": "our DFT code", "known_error": "In our tests on over 100 crystals, our DFT code's and VASP's mean charges of an element differed by 0.01 e in the median, and by about 0.3 e at most, in perchlorates, where our DFT code's match a calculation with all the electrons."}, "notes": ["A Bader charge is not an oxidation state: in a salt it's usually smaller, and in an alloy it also counts how the atoms share the space.", "Our own script averages the atoms' charges, and gives any maximum of the density on a bond between two like atoms of a non-metal or metalloid to those atoms.", "Electrons between the atoms, as in an electride, count as an atom's unless the density has a maximum there.", "The values leave out spin–orbit coupling."], "values": {"mean_charges_e": {"Ca": 1.4, "In": -0.05, "Bi": -0.95, "As": -1.79}, "mean_basin_volumes_Å3": {"Ca": 15.4, "In": 26.0, "Bi": 42.1, "As": 41.6}}, "structure": {"cell": {"a": 8.426, "b": 4.426, "c": 8.388, "beta": 116.19}, "sites": [["Ca", "2e", 0.0493, 0.25, 0.3384], ["Ca", "2e", 0.5623, 0.25, 0.701], ["In", "2e", 0.6192, 0.25, 0.0944], ["Bi", "2e", 0.1488, 0.25, 0.9903], ["As", "2e", 0.7212, 0.25, 0.4443]], "relaxed_in": "r²SCAN+rVV10", "starting_structure": "a calculated one from the Alexandria database"}, "ground_state": {"method": "r²SCAN+rVV10", "program": "our DFT code", "energy_above_hull_meV_per_atom": 34, "magnetic_order": "none"}, "run_times": {"this_property": ["Our DFT code, r²SCAN+rVV10 single point with Bader charges (10 atoms, 336 k-points): 18 s on 16 vCPUs (AMD EPYC)."]}}